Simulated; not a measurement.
{"material": "amorphous Si₅₈Al₃₃B₉ oxide", "nominal_atomic_percent": {"Al": 11.83, "B": 3.23, "O": 64.16, "Si": 20.79}, "how_its_cells_were_made": "The learned potential PET-MAD-S 1.6 cooled 6 melts of about 100 atoms (starting temperature 4400 to 4500 K) at 120 K/ps, with its pressure corrected to DFT's, to 45% of their starting temperature, and then to 300 K in a few ps. VASP, in r²SCAN+rVV10 without spin, then relaxed each glass's atoms and volume at 0 K. Springs kept the hot anions from pairing. So fast a quench leaves more disorder than a real glass has, and the composition may really crystallise or unmix.", "cell": "Number 4 of 6. One cell's values scatter about the glass's.", "atoms_in_the_cell": {"Al": 11, "B": 3, "O": 63, "Si": 21}, "structure": {"method": "A learned potential's quench, last relaxed in r²SCAN+rVV10 by our DFT code.", "cubic_cell_side_angstrom": 11.007, "positions_angstrom": {"Al": [[4.59, 6.73, 5.27], [9.01, 3.03, 8.04], [2.6, 6.01, 0.69], [2.57, 7.44, 3.62], [1.93, 2.74, 0.97], [0.89, 1.98, 3.58], [10.1, 2.95, 5.49], [8.31, 4.83, 0.43], [6.68, 9.56, 0.3], [3.38, 4.3, 3.17], [9.53, 0.05, 6.81]], "B": [[9.48, 0.56, 4.21], [6.14, 5.5, 3.92], [5.29, 10.38, 2.16]], "O": [[6.43, 10.01, 9.47], [1.97, 6.96, 10.46], [4.28, 10.5, 3.01], [4.38, 5.88, 0.35], [10.01, 0.07, 10.47], [8.24, 0.32, 3.62], [9.94, 10.74, 5.15], [1.53, 9.18, 9.31], [10.21, 6.79, 8.23], [5.93, 6.46, 9.34], [0.93, 2.72, 5.31], [8.33, 9.6, 0.66], [4.7, 6.38, 6.93], [3.92, 8.03, 8.92], [8.16, 8.13, 9.11], [0.23, 6.18, 5.93], [10.14, 1.76, 3.93], [6.52, 9.82, 2.43], [7.03, 4.63, 3.46], [3.34, 3.58, 4.75], [1.21, 0.85, 9.43], [8.85, 6.47, 3.51], [9.78, 4.35, 7.08], [10.88, 9.81, 1.57], [6.51, 6.67, 4.68], [6.07, 10.17, 4.89], [1.76, 8.79, 3.05], [4.16, 8.31, 4.42], [9.13, 5.88, 10.34], [10.27, 8.32, 10.5], [3.93, 10.93, 9.76], [9.4, 4.16, 4.54], [7.33, 3.34, 8.36], [10.79, 10.43, 7.76], [2.4, 10.61, 7.45], [5.18, 3.7, 10.15], [10.02, 2.42, 9.28], [8.67, 6.74, 6.16], [5.72, 8.15, 0.41], [1.41, 0.45, 3.01], [9.33, 1.86, 6.69], [8.06, 10.28, 7.37], [3.62, 10.92, 5.35], [3.27, 1.68, 0.63], [2.65, 4.24, 0.23], [6.88, 5.79, 0.79], [4.51, 3.76, 1.93], [2.09, 4.55, 6.87], [3.04, 2.08, 6.85], [5.15, 10.73, 0.85], [2.62, 6.05, 2.48], [1.92, 7.03, 7.76], [9.21, 4.47, 1.86], [0.4, 2.16, 0.5], [8.14, 8.75, 4.39], [2.66, 6.57, 5.18], [6.14, 8.4, 7.49], [2.46, 10.17, 0.92], [6.17, 1.44, 9.74], [4.99, 0.4, 7.52], [7.67, 3.3, 10.94], [4.77, 5.5, 3.93], [1.82, 3.22, 2.67]], "Si": [[6.64, 3.0, 9.77], [5.15, 7.28, 8.18], [1.36, 10.08, 2.17], [5.36, 0.25, 9.08], [5.84, 6.63, 10.97], [9.92, 5.97, 6.88], [8.69, 4.84, 3.3], [9.88, 9.69, 0.29], [1.18, 10.53, 8.49], [4.51, 9.93, 4.51], [9.45, 7.25, 9.6], [8.11, 7.19, 4.73], [3.52, 0.54, 6.84], [1.75, 6.09, 6.49], [4.34, 4.17, 0.41], [2.39, 3.25, 5.96], [10.87, 1.43, 10.18], [7.33, 9.19, 8.25], [3.55, 0.16, 0.3], [7.33, 10.03, 3.88], [2.31, 7.8, 9.13]]}}, "density": {"method": "The volume that VASP's r²SCAN+rVV10 gave after the learned potential's quench.", "known_error": "It was 4% from the measured density (root mean square) in 45 oxide glasses and dense films.", "g_per_cm3": 2.4}, "thermal_conductivity": {"method": "Calculated by the harmonic theory of Allen and Feldman, in r²SCAN+rVV10 without spin, by our plane-wave PAW DFT code. That relaxed the cell's atoms again at its volume, to 0.003 eV/Å, and found its force constants by perturbation theory, at 500 eV and Γ. They were interpolated to 4×4×4 wavevectors, with the long-ranged forces of the Born charges. A mode's diffusivity sums its couplings to the others by the heat flux, and we gave that sum's delta function a Gaussian's standard deviation of 1.5 meV, which is four spacings of the lower half of the modes. The modes have Bose–Einstein statistics, and the structure is frozen at every temperature. Anharmonicity, the long free paths of sound waves, any electrons' heat and a film's interfaces are left out.", "known_error": "It usually reads low, and it failed its check on films. For about 55 bulk oxide glasses at room temperature, it gave a median 0.8 of the measured value, and 0.65 to 1.1 for eight in ten. About a quarter of those were measured as diffusivities, which we multiplied by our own heat capacities. For 19 oxide and nitride films the median was 0.8 too, but that range was 0.5 to 1.6, and it predicted the changes between one laboratory's films no better than assuming none. In–Zn and In–Ga–Zn oxides read 0.45 to 0.75, and no oxide of Hf or Zr could be checked. Other temperatures are nearly unchecked, and the cold values can be much lower still, as Si₃N₄'s was at 100 K.", "at_300_k_w_per_m_k": 0.951, "along_x_y_and_z_at_300_k_w_per_m_k": [0.911, 1.02, 0.921], "by_temperature_w_per_m_k": {"100 K": 0.444, "150 K": 0.636, "200 K": 0.774, "250 K": 0.875, "300 K": 0.951, "400 K": 1.06, "500 K": 1.12, "600 K": 1.16}}, "dielectric_response": {"method": "Perturbation theory in r²SCAN+rVV10 by our DFT code, on a shifted 2×2×2 mesh, with the ions' part from the harmonic modes at Γ. One soft mode can dominate that part in a cell.", "known_error": "These weren't themselves checked against measurements. In 356 oxide cells both constants were a median 2% above those of a method in VASP, whose static constant erred by about 25% against measured oxides. That one was 1.6 to 1.8 times too high for five of nine films with much La or Zr, and only 0.4 to 0.6 of the four highest measured constants, those of Nb₂O₅, SrTa₂O₆, LaLuO₃ and a bismuth borate.", "electronic_dielectric_constant": 2.3, "static_dielectric_constant": 4.83, "mean_born_charges_e": {"Al": 2.72, "B": 2.03, "O": -1.64, "Si": 3.21}}, "run_times": ["r²SCAN+rVV10 relaxation, perturbation theory with a field and Allen–Feldman sums in our DFT code (98 atoms): 379 s on 16 vCPUs (AMD EPYC)."]}